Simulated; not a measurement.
{"formula": "Ti6C2O2N", "space_group": "C2/m", "property": "plasma frequency and Fermi velocity", "method": {"name": "r²SCAN", "program": "The DFT code and BoltzTraP2 26.3.1", "known_error": "In our tests on 28 metals, its plasma frequencies missed the measured ones by 13% in the median and were mostly too high, most of all in the magnets Fe and FeSn, at 1.7 and 2.6 times the measured."}, "notes": ["BoltzTraP2 interpolated the bands from 1241 irreducible k-points. The sums over the Fermi surface are at 300 K, without spin–orbit coupling. The plasma frequency is Drude's, unscreened. All electrons are taken to have one mean free path λ, which isn't calculated. Correlations that make electrons heavier are left out."], "values": {"plasma_frequency_eV": 3.53, "rms_fermi_velocity_1e5_m_per_s": 3.26, "resistivity_times_mean_free_path_1e-16_ohm_m2": 14.3, "lowest_plasma_frequency_eV": 2.57, "highest_plasma_frequency_eV": 3.93, "resistivity_times_mean_free_path_along_best_axis_1e-16_ohm_m2": 11.6, "resistivity_times_mean_free_path_along_worst_axis_1e-16_ohm_m2": 23.5}, "structure": {"cell": {"a": 5.258, "b": 9.045, "c": 5.212, "beta": 109.54}, "sites": [["Ti", "4i", 0.2502, 0, 0.7705], ["Ti", "8j", 0.2427, 0.1708, 0.2375], ["C", "4g", 0, 0.3336, 0], ["O", "4h", 0, 0.1654, 0.5], ["N", "2a", 0, 0, 0]], "relaxed_in": "r²SCAN", "starting_structure": "a calculated one from the Alexandria database"}, "ground_state": {"method": "r²SCAN", "program": "dft", "energy_above_hull_meV_per_atom": 9, "magnetic_order": "none"}, "notes_on_the_results": {"notes": ["The plasma frequency is 3.93 eV along b, 3.90 along a and 2.57 normal to the ab plane, with a root mean square of 3.53. On their own k-mesh, these sums have 0.48 states per eV and atom at the Fermi level.", "The resistivity times λ is 11.6 × 10⁻¹⁶ Ω m² along b, 12.4 at 3° from a and 23.5 at 3° from the normal to the ab plane, with a harmonic mean of 14.3."]}, "run_times": {"this_property": ["r²SCAN single point with band energies, 5 runs (11 atoms, 448 k-points): from 10 s (bands at 183 k-points) to 19 s (bands at 1,241 k-points) on 16 vCPUs (AMD EPYC), summing to 68 s.", "BoltzTraP2, band interpolation and Boltzmann transport, 3 runs (11 atoms): from 4 s (6 bands, 183 irreducible k-points) to 9 s (7 bands, 1,241 irreducible k-points) on 4 vCPUs (AMD EPYC), summing to 18 s.", "Together these used 19 vCPU-minutes."]}}